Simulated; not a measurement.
{"material": "amorphous Sb₉Te₅₄Se₃₇", "family": "infrared chalcogenide glasses", "design": {"base": "Te", "second": "Se", "second_percent": 37, "third": "Sb", "third_percent": 9, "fourth": null, "fourth_percent": 0}, "nominal_atomic_percent": {"Sb": 9.0, "Se": 37.0, "Te": 54.0}, "method": "One cell of this glass, which learned potentials quenched from the melt and DFT then relaxed. One cell's values scatter about the glass's. The melts were cooled under a load, which was chosen to bring six trial glasses near their measured densities. So fast a quench leaves more disorder than a real glass has, and the composition may really crystallise or unmix. VASP then calculated the cells in r²SCAN+rVV10 at one k-point, without spin. A cell counts as relaxed if no force is over 0.15 eV/Å. A learned potential proposes how the ions follow a strain or a field, and directions in which it slides are pinned. That can leave one cell's modulus a fifth too high. The moduli are Voigt's averages, an upper bound. Neighbours are counted within 0.4 Å of the sum of their covalent radii but not across four-membered rings, and their means are over the atoms. The mean bond length averages each kind of bond's median. The formation energy is from the elements' crystals and molecules, whose runs had their own cutoff and k-meshes, with no correction. The electrons' responses are plain r²SCAN's. The spectrum is of independent electrons on a finer mesh, with the empty bands raised by HSE06's shift. Tauc's line is fitted where α is 100,000 to 400,000 per cm. The index is at 1550 nm, from that spectrum alone. The index leaves out the defects' absorption, below the Tauc gap or under 0.25 eV in r²SCAN. A nearly gapless cell's index can be a fifth from the others'.", "check_against_measurements": {"summary": "Against measurements on chalcogenide films and glasses, this method's mean error, and its root-mean-square error in a change, were: density 3% low and 4% (32 cases, and 1 with no value); Young's modulus 14% low and 20% (32 cases); index 7% high and 11% (18 cases); dielectric constant κ 4% high and 24% (8 cases, and 2 with no value); Tauc gap 22% low and 29% (27 cases). Over amorphous materials of all sorts, they were 1% high and 2% for 50 bond lengths, and 1% high and 13% for 53 coordination numbers. Between like materials the Tauc gap did no better than predicting no change. There were too few cases to judge dielectric constant κ. No formation energy or thermal conductivity was compared.", "properties": {"density": {"bar": "met", "least_change_taken_as_resolved": "10%"}, "Young's modulus": {"bar": "missed, with an error in a change of 20%, against a bar of 13% and 44% for predicting no change", "least_change_taken_as_resolved": "22%"}, "refractive index": {"bar": "missed, with an error in a change of 11%, against a bar of 3.5% and 22% for predicting no change", "least_change_taken_as_resolved": "13%"}, "mean bond length": {"bar": "missed, with an error in a change of 2.7% among films, against a bar of 2% and 22% for predicting no change", "least_change_taken_as_resolved": "4%"}, "mean coordination number": {"bar": "missed, with an error in a change of 13% (15% among films), against a bar of 10% and 69% for predicting no change", "least_change_taken_as_resolved": "17%"}}, "failed": {"Tauc gap, between like materials": "an error in a change of 29%, against a bar of 9% and 24% for predicting no change"}}, "atoms_in_the_cell": {"Sb": 8, "Se": 37, "Te": 54}, "density_g_per_cm3": 5.36, "youngs_modulus_gpa": 18.076, "mean_coordination": 2.182, "mean_bond_length_angstrom": 2.688, "formation_energy_ev_per_atom": 0.06, "bulk_modulus_gpa": 14.84, "shear_modulus_gpa": 6.969, "failures": [], "structure_from_the_learned_potential": {"cubic_cell_side_angstrom": 14.865, "positions_angstrom": {"Sb": [[14.24, 10.413, 12.672], [8.262, 10.542, 12.248], [13.502, 11.488, 3.386], [1.771, 7.565, 14.447], [1.888, 4.181, 2.744], [10.525, 14.269, 9.377], [11.228, 10.55, 9.749], [9.324, 8.824, 4.516]], "Se": [[10.045, 13.84, 3.295], [11.741, 9.434, 2.786], [2.484, 6.74, 3.021], [4.245, 11.774, 9.079], [8.523, 10.579, 2.598], [14.427, 11.456, 10.112], [13.136, 0.17, 9.091], [2.835, 1.599, 11.064], [3.503, 3.984, 0.638], [3.635, 3.258, 4.401], [6.531, 9.648, 1.737], [6.829, 8.294, 12.758], [1.03, 13.055, 4.35], [8.755, 9.588, 9.882], [6.079, 14.263, 10.538], [1.417, 12.037, 12.852], [3.31, 0.064, 2.436], [11.517, 8.132, 7.763], [3.574, 9.496, 14.843], [11.007, 4.58, 2.656], [7.279, 1.892, 9.546], [1.453, 5.47, 6.871], [14.193, 10.257, 5.86], [0.803, 14.853, 0.427], [3.184, 6.076, 9.364], [10.792, 12.2, 7.769], [7.022, 8.184, 5.721], [14.612, 8.924, 0.52], [9.887, 1.829, 0.682], [0.939, 8.385, 12.057], [8.324, 13.064, 0.199], [8.602, 6.728, 3.1], [0.52, 9.603, 2.643], [2.14, 14.854, 7.709], [14.205, 2.21, 12.395], [0.108, 5.116, 4.972], [10.228, 9.532, 13.67]], "Te": [[9.33, 0.255, 13.65], [8.3, 12.581, 4.724], [7.902, 3.564, 0.706], [10.62, 2.255, 11.47], [3.696, 10.47, 5.738], [2.104, 1.09, 4.446], [9.485, 6.511, 10.777], [8.144, 1.906, 4.164], [5.487, 13.845, 3.474], [5.326, 4.327, 12.308], [11.655, 7.823, 12.284], [7.217, 5.934, 8.747], [4.914, 14.463, 6.149], [14.788, 12.638, 6.589], [13.873, 6.247, 10.399], [12.381, 3.865, 13.379], [2.668, 9.821, 8.864], [10.835, 1.357, 6.692], [8.886, 4.263, 12.259], [14.227, 13.892, 11.046], [13.06, 14.658, 0.111], [7.428, 3.945, 5.848], [4.414, 11.198, 3.148], [11.525, 6.075, 0.558], [12.704, 2.659, 2.914], [5.084, 12.068, 11.603], [11.281, 6.497, 5.676], [4.375, 8.861, 12.43], [13.981, 8.2, 8.29], [5.189, 0.791, 13.928], [14.374, 5.122, 0.111], [2.288, 14.237, 10.124], [10.865, 12.594, 11.737], [7.785, 0.07, 6.49], [12.161, 13.935, 4.717], [4.858, 7.963, 9.084], [13.26, 3.102, 5.577], [5.461, 5.89, 0.602], [6.265, 10.346, 6.83], [13.222, 7.716, 4.035], [12.571, 12.048, 0.58], [6.024, 1.815, 1.586], [1.758, 12.506, 0.444], [2.082, 2.972, 7.365], [4.996, 6.566, 3.295], [9.544, 3.682, 7.688], [12.974, 4.147, 8.846], [0.526, 2.839, 9.728], [7.987, 7.597, 0.716], [1.373, 3.135, 13.879], [2.694, 5.082, 11.794], [5.763, 13.073, 14.696], [7.751, 13.048, 8.963], [5.623, 3.679, 9.454]]}}, "structure_relaxed_by_dft": {"cubic_cell_side_angstrom": 14.951, "positions_angstrom": {"Sb": [[14.471, 10.495, 12.793], [8.515, 11.05, 12.587], [13.504, 11.322, 3.252], [1.711, 7.532, 14.462], [1.752, 4.171, 2.582], [10.696, 14.21, 9.254], [11.481, 10.492, 9.824], [9.128, 8.807, 4.581]], "Se": [[9.997, 13.676, 3.2], [11.781, 9.345, 2.775], [2.285, 6.771, 2.823], [4.337, 11.954, 9.322], [8.479, 10.524, 2.627], [14.553, 11.524, 10.168], [13.389, 0.055, 9.078], [2.955, 1.851, 11.19], [3.366, 3.959, 0.408], [3.525, 3.295, 4.229], [6.445, 9.591, 1.852], [6.918, 8.691, 12.98], [0.798, 13.275, 4.255], [8.926, 9.645, 10.013], [6.473, 14.351, 10.646], [1.734, 11.89, 12.828], [3.091, 0.043, 2.394], [11.653, 8.209, 7.645], [3.571, 9.4, 0.09], [10.833, 4.642, 2.794], [7.428, 2.107, 9.191], [1.531, 5.468, 6.867], [14.359, 10.352, 5.793], [0.973, 14.914, 14.653], [3.087, 6.032, 10.019], [11.059, 12.07, 7.771], [6.731, 8.29, 5.546], [14.587, 8.983, 0.458], [9.83, 1.595, 0.328], [0.829, 8.329, 12.082], [8.346, 12.688, 14.891], [8.399, 6.714, 3.15], [0.568, 9.798, 2.47], [2.026, 14.92, 7.951], [13.992, 2.172, 12.474], [0.11, 5.078, 5.049], [10.27, 9.754, 14.083]], "Te": [[9.27, 0.362, 13.151], [8.222, 12.648, 4.706], [7.895, 3.406, 0.547], [10.675, 1.986, 11.336], [3.524, 10.684, 6.018], [1.936, 1.194, 4.36], [9.482, 7.173, 10.84], [8.198, 2.08, 4.088], [5.295, 13.905, 3.48], [6.604, 4.039, 12.579], [11.649, 8.213, 12.487], [7.318, 6.189, 8.733], [4.882, 14.659, 6.117], [14.676, 12.764, 6.459], [13.781, 6.34, 10.453], [12.219, 3.916, 13.844], [2.649, 10.082, 9.286], [10.925, 0.797, 6.531], [9.38, 4.376, 12.199], [14.317, 13.943, 11.12], [13.776, 14.876, 1.117], [8.051, 4.185, 5.886], [4.33, 11.213, 3.454], [11.31, 6.084, 0.674], [12.71, 2.874, 2.956], [5.31, 12.23, 11.783], [11.448, 6.48, 5.679], [4.475, 9.223, 12.629], [14.092, 8.119, 8.324], [5.185, 0.419, 14.098], [14.48, 5.173, 14.845], [2.403, 14.51, 10.358], [11.103, 12.59, 11.771], [7.753, 0.144, 6.286], [12.124, 13.944, 4.64], [4.628, 7.988, 9.158], [13.321, 3.083, 5.612], [5.401, 5.784, 0.602], [6.064, 10.157, 7.155], [13.309, 7.617, 4.015], [12.67, 12.451, 0.615], [5.939, 1.741, 1.501], [2.049, 12.641, 0.279], [2.055, 2.955, 7.446], [4.776, 6.528, 3.224], [9.463, 3.246, 8.117], [12.997, 4.129, 8.985], [0.572, 3.045, 9.815], [7.848, 7.674, 0.741], [1.142, 3.31, 13.413], [3.392, 5.374, 12.555], [5.804, 12.811, 0.076], [7.917, 13.092, 8.917], [5.805, 4.148, 9.733]]}}, "run_times": ["melt and quench on a learned NEP in LAMMPS, and an anneal on PET-MAD-S 1.6, 6 runs (96 to 102 atoms): 978 to 1,250 s each on 4 vCPUs (AMD EPYC, Intel Xeon).", "r²SCAN+rVV10 relaxation in VASP, 6 runs (96 to 102 atoms): 866 to 2,970 s each on 16 vCPUs (AMD EPYC, Intel Xeon).", "r²SCAN response to a field in VASP, with no result, 3 runs: 68 to 146 s each on 16 vCPUs (AMD EPYC).", "r²SCAN+rVV10 elastic constants in VASP, with no result: 1,690 s on 16 vCPUs (AMD EPYC).", "HSE06 levels in VASP, 4 runs (96 to 102 atoms): 196 to 264 s each on 16 vCPUs (AMD EPYC, Intel Xeon).", "r²SCAN optical spectrum in VASP, 4 runs (96 to 102 atoms): 429 to 813 s each on 16 vCPUs (AMD EPYC, Intel Xeon).", "r²SCAN response to a field in VASP (102 atoms): 5,965 s on 16 vCPUs (AMD EPYC).", "r²SCAN+rVV10 elastic constants in VASP, 5 runs (96 to 102 atoms): 1,159 to 3,116 s each on 16 vCPUs (AMD EPYC)."]}